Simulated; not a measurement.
{"formula": "NdBN2", "space_group": "R-3c", "property": "effective masses", "method": {"name": "r²SCAN without spin–orbit coupling or phonons, as the bare bands' conductivity masses, averaged over each edge's carriers at 300 K", "program": "Our DFT code and BoltzTraP2 26.3.1", "known_error": "We have no test with 4f electrons in the core, and in our tests against HSE06 with spin–orbit coupling, r²SCAN's mean masses were 8% off for the electrons of 12 semiconductors and 13% off for the holes of nine, which were mostly too light."}, "notes": ["A carrier's mass is the harmonic mean over directions.", "The distance to the next band is the least at one k-point, among the states within 0.1 eV of the edge.", "Real 4f levels, which are left out, can lie within the gap, and then take the place of a band edge.", "The remaining notes are on the crystal's structure and ground state.", "Nd is calculated as trivalent, with its 4f electrons held in the core, so their moment and levels are left out. Its PAW file is pslibrary's, regenerated with an added f projector that was set by agreement with VASP.", "The gap in r²SCAN is usually too narrow, but the 4f levels that are left out, above all Pr's and Tb's, can really lie inside a wide gap, and make the real one narrower still."], "values": {"electron_mass_mₑ": 0.69, "electron_masses_by_direction_mₑ": {"in the ab plane": 0.78, "along c": 0.55}, "electron_density_of_states_mass_mₑ": 1.1, "effective_density_of_conduction_states_at_300_K_per_cm3": 3.1e+19, "conduction_bottom_at": "Γ", "distance_to_the_next_conduction_band_eV": 0.0, "hole_mass_mₑ": 1.3, "hole_masses_by_direction_mₑ": {"in the ab plane": 1.4, "along c": 1.2}, "hole_density_of_states_mass_mₑ": 3.6, "effective_density_of_valence_states_at_300_K_per_cm3": 1.7e+20, "valence_top_at": "Γ", "distance_to_the_next_valence_band_eV": 0.0}, "structure": {"cell": {"a": 12.134, "c": 6.951}, "sites": [["Nd", "18e", 0.4545, 0, 0.25], ["B", "18e", 0.1193, 0, 0.25], ["N", "18e", 0.2409, 0, 0.25], ["N", "18e", 0.8778, 0, 0.25]], "relaxed_in": "r²SCAN", "starting_structure": "a calculated one from the Materials Project"}, "ground_state": {"method": "r²SCAN", "program": "our DFT code", "energy_above_hull_meV_per_atom": 0, "magnetic_order_without_4f_moments": "none"}, "notes_on_the_results": {"notes": ["Two bands meet at the conduction bottom, to within 5 meV."]}, "run_times": {"this_property": ["Our DFT code, r²SCAN single point with band energies, 6 runs (24 atoms, 32 k-points): from 10 s (bands at 32 k-points) to 43 s (bands at 320 k-points) on 16 vCPUs (Intel Xeon), summing to 2.9 min.", "Our DFT code, r²SCAN single point with band energies (24 atoms, 32 k-points, bands at 1 k-point): 14 s on 4 vCPUs (Intel Xeon).", "BoltzTraP2, band interpolation and Boltzmann transport (24 atoms, 8 bands, 697 irreducible k-points): 14 s on 4 vCPUs (AMD EPYC).", "Together these used 49 vCPU-minutes."]}}